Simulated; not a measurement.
{"formula": "C16H24AgKN4O12", "space_group": "I4/m", "property": "lattice thermal conductivity", "of": {"temperature_K": 300}, "method": {"name": "the phonons' Boltzmann equation with three-phonon, four-phonon and isotope scattering, and wave-like tunnelling between branches, on forces from r²SCAN+rVV10", "program": "The DFT code, phono3py 4.13 and FourPhonon 1.3, with our own scripts for the force constants", "known_error": "In our tests near 300 K, some in PBEsol, crystals that were too anharmonic for this method or had imaginary modes came out at 0.3 to 4 times the measured value."}, "notes": ["An element's sites are numbered in the order in which the structure lists them.", "Wavevectors q are in the reciprocal axes of the conventional cell.", "The remaining notes are on the crystal's structure and ground state.", "r²SCAN+rVV10 puts Cu's and Ag's filled d levels too high, so such a compound's gap is typically 0.6 to 1.1 eV too narrow, and can close."], "caution": "Some of these results are doubtful; see the notes after them.", "values": {"conductivity_W_per_m_K": null}, "structure": {"cell": {"a": 11.242, "c": 8.331}, "sites": [["K", "2a", 0, 0, 0], ["Ag", "2b", 0, 0, 0.5], ["C", "16i", 0.0877, 0.2288, 0.3638], ["C", "16i", 0.1335, 0.3506, 0.4085], ["O", "8h", 0.1445, 0.3568, 0], ["O", "16i", 0.0735, 0.1898, 0.2275], ["N", "8h", 0.3337, 0.5641, 0], ["H", "16i", 0.0737, 0.4175, 0.3586], ["H", "16i", 0.1211, 0.3064, 0.0898], ["H", "16i", 0.1362, 0.7213, 0.1446]], "relaxed_in": "r²SCAN+rVV10", "starting_structure": "a measured one from the Crystallography Open Database"}, "ground_state": {"method": "r²SCAN+rVV10", "program": "dft", "energy_above_hull_meV_per_atom": 162, "magnetic_order": "none"}, "notes_on_the_results": {"notes": ["The conductivity isn't settled, since the calculation gives its phonons a mean width of 54.5% of their frequencies, counting none as over 100%, which is too wide for the method, whose limit is 8%. That width may be the method's error, since the crystal has stiff bonds, with phonons up to 3582 cm⁻¹, and where such bonds swing, as in a molecular ion, this method can overstate four-phonon scattering. Without four-phonon scattering, whose calculated rates are unsure once they are so high, the mean width would be 6.7%. The fitted force constants give no imaginary phonon.", "Much of the heat would pass by tunnelling between modes, which this method overestimates in a crystal of weakly bound layers, chains or molecules. The solution itself came to 2.86 W/(m K), as a mean over directions. That and the figures below may be far off, and count as no values. In our tests, crystals that were too anharmonic mostly came out at 0.4 to 0.9 times their measured conductivities, but CuI at 4 times. The force constants were fitted to the forces in 36 randomly displaced supercells, with Born charges found by perturbation theory with r²SCAN.", "By direction, the solution came to 2.45 W/(m K) in the plane of a and b, and 3.67 along c. The lowest isn't settled, since much of it is tunnelling between modes, which this method overestimates across weakly bound layers or chains.", "The heat capacity is 1.94 MJ/(m³ K). In displacements as large as classical thermal motion's, the cubic forces are 14% of the harmonic ones. The strongest bonds set that figure, which says little of a loosely held atom. Over all the modes, most of which carry little heat, the phonons' widths are on average 54.5% of their frequencies, and would be 6.7% without four-phonon scattering. Four-phonon collisions make 53% of the scattering of those that carry the heat.", "Half of the heat is carried by phonons below 37 cm⁻¹, and nine tenths below 219, in a spectrum that reaches 3582 and whose widest gap runs from 1787 to 3059. Half is carried by free paths of over 2.2 nm, in modes that hold 0.57% of the heat capacity. Half is carried by phonons that are faster than 2.4 km/s, and half by those that live longer than 0.90 ps. These medians follow whichever modes still carry the heat, so more scattering can raise them.", "By frequency, in steps of 25 cm⁻¹ from zero, the shares of the heat are 29, 41, 12, 2, 2, 1, 1, 1, 6 and 4%, with 3% above 250. By branch, counted from the lowest at each wavevector, the first 6 carry 21, 33, 13, 3, 4 and 2%, and the other 168 together 23%.", "These are the 8 modes with the largest shares of the heat on this mesh of 90 wavevectors, each with its number of equivalent wavevectors, its frequency, speed and lifetime, and their joint share: branch 2 at q = (1/3, 0, 0), ×4, 24 cm⁻¹, 3.3 km/s, 2.3 ps, 14.6%; branch 1 at q = (1/3, 0, 1/5), ×8, 23 cm⁻¹, 2.8 km/s, 1.4 ps, 9.8%; branch 3 at q = (0, 0, 1/5), ×2, 37 cm⁻¹, 4.0 km/s, 2.3 ps, 8.0%; branch 2 at q = (1/3, 0, 1/5), ×8, 34 cm⁻¹, 2.4 km/s, 1.3 ps, 7.0%; branch 2 at q = (1/3, 1/3, 1/5), ×8, 38 cm⁻¹, 2.5 km/s, 0.90 ps, 5.0%; branch 1 at q = (1/3, 1/3, 1/5), ×8, 34 cm⁻¹, 2.2 km/s, 1.0 ps, 4.1%; branch 3 at q = (1/3, 1/3, 0), ×4, 35 cm⁻¹, 2.8 km/s, 0.89 ps, 3.5%; branch 5 at q = (1/3, 1/3, 1/5), ×8, 56 cm⁻¹, 2.2 km/s, 0.56 ps, 2.3%. The modes nearest Γ also stand for the longer waves that the mesh misses, so their shares, and those of the lowest frequencies, depend on the mesh. The four-phonon rates are sampled at random, so the lifetime and share of a mode that is scattered mostly that way can be far off.", "It would be 9% higher without four-phonon scattering, the same with one isotope of each element, and the same by relaxation times, which treat every collision as resisting the flow. Tunnelling between modes gives 96% of it, or 2.7 W/(m K), which is left out of the shares of the heat above. In grains of 100 nm, whose walls scatter every phonon, it is 2.85 W/(m K), or 100% as much. That includes 2.7 W/(m K) of tunnelling, which was calculated again with the walls' scattering added to the modes' widths. Of the heat in those grains, tunnelling aside, half is carried below 37 cm⁻¹ and nine tenths below 219, and the lowest three branches carry 67%. Tunnelling isn't calculated again for the mean values without four-phonon scattering and with one isotope of each element, but is held at 2.7 W/(m K).", "By the fitted force constants, the lowest optical mode at Γ is 43 cm⁻¹, moving the atoms mostly along c, with 46% of its kinetic energy on C (25% on C2 and 21% on C1), 38% on O (28% on O2) and 10% on N; and the lowest mode of the waves that double the cell, at q = (1/2, 1/2, 0), is 22 cm⁻¹, moving the atoms mostly along c, with 45% of its kinetic energy on C (25% on C2 and 20% on C1) and 39% on O (27% on O2 and 11% on O1). Under 40 cm⁻¹ the fit can be off by tens of cm⁻¹, and can hide a weak instability. A mode can be low because its atoms are heavy, so these shares needn't show which atom is held most loosely.", "At 300 K its phonons are strongly damped. Heat then also shifts their frequencies, which is left out, and can change the value by a third or more. The widths and the four-phonon share may be too high, and the conductivity too low, since the crystal has stiff bonds, with phonons up to 3582 cm⁻¹, and where such bonds swing, as in a molecular ion, this method can overstate four-phonon scattering. Hydrogen's zero-point motion is large, and its effect on the force constants is left out. In our test, r²SCAN gave LiH 1.5 times its measured conductivity, and NaH 3 times a pressed pellet's.", "In its harmonic spectrum, by frozen waves, a mode at Γ or on the zone's boundary is too soft, beside the calculation's noise, to be sure of its frequency or that it's real.", "The remaining notes are on the crystal's structure and ground state.", "Its volume ends 6% smaller than in the measured structure from which it began. The calculation leaves out thermal and zero-point expansion."]}, "run_times": {"this_property": ["Drawing of randomly displaced supercells: 7 s on 4 vCPUs (AMD EPYC).", "r²SCAN+rVV10 single point, 40 runs: from 12 s (232 atoms, 2 k-points) to 39 s (232 atoms, 2×2×2 k-mesh) on 16 vCPUs (AMD EPYC), summing to 15 min.", "r²SCAN DFPT permittivity and Born charges with their ground state (58 atoms, 32 k-points, further k-points of its own for the field's response): 23 s on 16 vCPUs (AMD EPYC).", "phono3py and FourPhonon, phonon Boltzmann transport with three-phonon scattering and randomly sampled four-phonon processes, after a fit of force constants to given forces (58 atoms, 90 three-phonon q-points): 23 min on 16 vCPUs (AMD EPYC).", "Together these used 10 vCPU-hours."]}}